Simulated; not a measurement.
{"formula": "Sr2Au3Sn5", "space_group": "Ibam", "property": "Mössbauer parameters", "of": {"nucleus": "119Sn"}, "method": {"name": "r²SCAN", "program": "dft", "known_error": "In our tests its isomer shifts missed 27 measured ones by 0.12 mm/s on average, and its splittings were typically a quarter off, and too large for tin(II)."}, "notes": ["The parameters are for atoms at rest. Velocities are for the γ ray of 23.87 keV. The splitting has the sign of eQVzz, for the excited level's tabulated quadrupole moment Q of −132 mb (Stone, IAEA, INDC(NDS)-0833, 2021). A site's number counts its element's sites in the structure's order.", "The isomer shift is against CaSnO₃ or SnO₂, from the density at the nucleus by a straight line that is fitted to the measured shifts of 27 sites. How well it ranks similar crystals hasn't been tested.", "Spin–orbit coupling is left out, which can move the gradients at and beside Au and Sn. In our tests it moved some heavy elements' by next to nothing, and Bi's in Bi₂Se₃ by over half.", "The remaining notes are on the crystal's structure and ground state.", "r²SCAN puts grey tin, the reference for Sn, about 0.1 eV per atom too far below white tin, the metal (against the real difference in Mehl et al., arXiv:2010.07168). So a metal's formation energy can be about 0.1 eV too high for each Sn atom, as our fit to measured intermetallics also finds, with a wide scatter. That changes its energy above the hull only where elemental Sn is a competing phase."], "values": {"sites": {"Sn1": {"isomer_shift_mm_per_s": 2.29, "quadrupole_splitting_mm_per_s": 1.04, "Vzz_1e21_V_per_m2": -12.5, "asymmetry": 0.05, "Vzz_axis": "along a"}, "Sn2": {"isomer_shift_mm_per_s": 2.33, "quadrupole_splitting_mm_per_s": 1.14, "Vzz_1e21_V_per_m2": -13.7, "asymmetry": 0.09, "Vzz_axis": "at 49° to its shortest bond (to Au)"}, "Sn3": {"isomer_shift_mm_per_s": 1.93, "quadrupole_splitting_mm_per_s": 0.74, "Vzz_1e21_V_per_m2": -8.92, "asymmetry": 0.14, "Vzz_axis": "at 20° to its shortest bond (to Au)"}}, "mean_isomer_shift_mm_per_s": 2.16}, "structure": {"cell": {"a": 11.642, "b": 13.372, "c": 6.754}, "sites": [["Sr", "8j", 0.2478, 0.1264, 0], ["Au", "4a", 0, 0, 0.25], ["Au", "8j", 0.1336, 0.3726, 0], ["Sn", "4b", 0.5, 0, 0.25], ["Sn", "8g", 0, 0.2522, 0.25], ["Sn", "8j", 0.1382, 0.8866, 0]], "relaxed_in": "r²SCAN", "starting_structure": "a calculated one from the Alexandria database"}, "ground_state": {"method": "r²SCAN", "program": "dft", "energy_above_hull_meV_per_atom": 19, "magnetic_order": "none"}, "notes_on_the_results": {"notes": ["By Löwdin's projections, Sn1's valence shell holds 1.57 s and 2.80 p electrons, of which the p orbital along the axis of Vzz holds 1.09 electrons, and the two across it 0.86 each on average; Sn2's valence shell holds 1.51 s and 2.69 p electrons, of which the p orbital along the axis of Vzz holds 1.05 electrons, and the two across it 0.82 each on average; Sn3's valence shell holds 1.42 s and 2.94 p electrons, of which the p orbital along the axis of Vzz holds 1.08 electrons, and the two across it 0.93 each on average. These counts move charge from anions to cations, so they compare only between sites with like neighbours, and to about 0.03 electron. In our tests such counts followed large changes of a gradient, but not always those of about 10%. In a few test crystals an s electron was worth about +3.6 mm/s of shift, and a p electron −0.4."]}, "run_times": {"this_property": ["r²SCAN single point with electric field gradients, 2 runs (20 atoms): 32 s (192 k-points) and 63 s (360 k-points) on 16 vCPUs (Intel Xeon).", "r²SCAN single point (20 atoms, 192 k-points): 52 s on 16 vCPUs (Intel Xeon).", "Together these used 39 vCPU-minutes."]}}